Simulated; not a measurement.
{"formula": "CuRhS2", "space_group": "R3m", "property": "band gap under pressure", "method": {"name": "r²SCAN, from cells of slightly less and more volume with the shape and atoms relaxed, at 0 K", "program": "dft", "known_error": "In our tests of r²SCAN on nine mostly stiff crystals without moments, the gap's dE/d ln V was on average 1.0 eV from the measured one and its dE/dP 7 meV per GPa, though a soft crystal's error per GPa can be many times that."}, "notes": ["The remaining notes are on the crystal's structure and ground state.", "r²SCAN puts Cu's and Ag's filled d levels too high, so such a compound's gap is typically 0.6 to 1.1 eV too narrow, and can close."], "caution": "Some of these results are doubtful; see the notes after them.", "structure": {"cell": {"a": 3.52, "c": 18.076}, "sites": [["Cu", "3a", 0, 0, 0], ["Rh", "3a", 0, 0, 0.1491], ["S", "3a", 0, 0, 0.4037], ["S", "3a", 0, 0, 0.8801]], "relaxed_in": "r²SCAN", "starting_structure": "a calculated one from the Alexandria database"}, "values": {"gap_slope_with_pressure_meV_per_GPa": -7.1, "gap_slope_with_log_volume_eV": 0.84, "least_direct_gap_slope_with_log_volume_eV": -1.91, "hydrostatic_bulk_modulus_GPa": 118}, "ground_state": {"method": "r²SCAN", "program": "dft", "energy_above_hull_meV_per_atom": 43, "band_gap_eV": 0.17, "magnetic_order": "none"}, "notes_on_the_results": {"notes": ["With 1% less and more volume (steps of 0.01 in ln V), and the shape and atoms relaxed, the pressure changes by +1.20 and −1.15 GPa, which is a bulk modulus of 118 GPa. Each 1% of volume changes a by 0.41% and c by 0.17%.", "The r²SCAN gap changes by −8 meV when squeezed and by +9 meV when stretched, so dE/d ln V is 0.84 eV and dE/dP is −7.1 meV per GPa.", "The least direct gap changes by +20 meV when squeezed and by −18 meV when stretched, so its dE/d ln V is −1.91 eV and its dE/dP is 16.2 meV per GPa.", "A slope of under 1 eV in the volume is within the method's error, so even its sign is unsure."]}, "run_times": {"this_property": ["r²SCAN relaxation in a fixed cell, 5 runs (4 atoms, 578 k-points): from 14 s (1 step) to 23 s (4 steps) on 4 vCPUs (Intel Xeon), summing to 94 s.", "r²SCAN single point with band energies, 3 runs (4 atoms, 432 k-points): from 11 s (bands at 218 k-points) to 18 s (bands at 185 k-points) on 4 vCPUs (Intel Xeon), summing to 40 s.", "Together these used 8.9 vCPU-minutes."]}}